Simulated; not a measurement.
{"formula": "Cu2MgSbS4", "space_group": "I-42m", "property": "Bader charges", "method": {"name": "r²SCAN, with Bader's analysis of the density", "program": "our DFT code", "known_error": "In our tests on over 100 crystals, our DFT code's and VASP's mean charges of an element differed by 0.01 e in the median, and by about 0.3 e at most, in perchlorates, where our DFT code's match a calculation with all the electrons."}, "notes": ["A Bader charge is not an oxidation state: in a salt it's usually smaller, and in an alloy it also counts how the atoms share the space.", "Our own script averages the atoms' charges, and gives any maximum of the density on a bond between two like atoms of a non-metal or metalloid to those atoms.", "Electrons between the atoms, as in an electride, count as an atom's unless the density has a maximum there.", "The values leave out spin–orbit coupling."], "structure": {"cell": {"a": 5.576, "c": 10.96}, "sites": [["Cu", "4d", 0, 0.5, 0.25], ["Mg", "2a", 0, 0, 0], ["Sb", "2b", 0, 0, 0.5], ["S", "8i", 0.2417, 0.2417, 0.1407]], "relaxed_in": "r²SCAN", "starting_structure": "a calculated one from the Alexandria database"}, "values": {"mean_charges_e": {"Cu": 0.56, "Mg": 1.67, "Sb": 1.26, "S": -1.01}, "mean_basin_volumes_Å3": {"Cu": 14.1, "Mg": 6.4, "Sb": 23.6, "S": 28.0}}, "ground_state": {"method": "r²SCAN", "program": "our DFT code", "energy_above_hull_meV_per_atom": 121, "magnetic_order": "none"}, "run_times": {"this_property": ["Our DFT code, r²SCAN single point with Bader charges (8 atoms, 600 k-points): 22 s on 4 vCPUs (Intel Xeon)."]}}